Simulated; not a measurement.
{"what": "One Ar atom of 35 eV hits bare Ru(0001), along the normal, as an ion from a plasma would", "aimed_at": "a point 0.1 Å from the highest Ru atom", "series": "Other records change one of the energy, the projectile, the angle, the aim and the surface.", "method": "Born–Oppenheimer dynamics on r²SCAN forces from plane-wave PAW DFT in VASP, at a cutoff of 400 eV, with the PAW files Ru_sv_GW and Ar_GW, the Γ point, Gaussian smearing of 0.2 eV and no dipole correction. Our script moved the atoms by velocity Verlet, with a varying time step. The slab was relaxed in r²SCAN, to forces of 0.02 eV/Å, and starts at rest, with no thermal or zero-point motion. The Ar arrives as a neutral atom with 35 eV far from the surface, and stands for an ion that has been neutralised on its way in. The atoms at the slab's back are on weak springs, with friction and a mass of at least 16 daltons, so that they take up the shock as a deep solid would. Atoms over 5.3 Å to the side of the first contact have a weaker friction, which takes up what would have spread sideways, unless the projectile has touched them or they're off their sites. Spin-polarised states are tried as atoms come loose, but only for H and for those with two or more unpaired electrons when free, and not always for fast ones, which can be taken out from 1 Å beyond a bond's length. If a trial's state is lower, and the atom or group that gains the moment is loose, that gets the difference back as motion, having been pulled back by too high a state. Otherwise the difference is lost. Whatever comes clear of the slab is taken out of the cell, and its energy is corrected for the rest of its way by calculating it and the slab apart. The run ends 60 fs after the last atom had 1 eV or was on its way out, or at a limit of time or steps. It goes on for up to 510 fs after the hardest collision while a halogen, or a projectile heavier than He, is driven in and most of the energy is potential, since it may then rebound. This one first stopped at 147 fs, and was continued in case a displaced atom had been slow only at its turning point. If a bond has changed, an atom other than H is over 2 Å from its place, or the slab has gained or lost an atom, it's then relaxed with its back held, which is a sudden quench.", "surface": "The slab was cut from the bulk crystal, with 5 atomic layers. The lowest 2 are held at the bulk's places. For this impact it was repeated sideways, to 2.33 times the area. The cell is Ru₁₄₀, over 176 Å², and 8.4 Å thick. Here only 28 atoms count as its back, and the rest are free.", "known_errors": "This is one trajectory, and no yield or mean. The first collision changes smoothly with the aim and the energy, but what leaves and what damage stays can change wholly with a shift of a few tenths of an Å, as a real surface's vibrations would bring. The surface is undamaged, where one under a plasma is soon disordered. The electrons stay in their ground state, so an ion's neutralisation energy and any heating of the electrons are left out. The usual cells' sizes and frictions were tested with the learned potential NEP89 and a ZBL repulsion, on 780 impacts of Ar at 25 to 75 eV on 13 surfaces, against cells of about 800 to 1,500 atoms, which for the amorphous ones were wider but no deeper. The projectile's fate was the same in 97%, and the energy that it kept differed by a mean 0.4% of the impact's. Where either cell lost an atom off its top, both lost as many in about 70%. The counts of broken bonds differed by 28% of their mean. In r²SCAN this method passed our check against measured scattering and trapping of noble gases on Pt and W, which doesn't test damage or sputtering. For Xe of 4 to 14 eV on Pt(111), the 89 of 96 trajectories that left at the measured angles lost a mean 47% of their energy, against 53% measured at 800 K (Rettner, Barker and Bethune, Phys. Rev. Lett. 67, 2183 (1991), read off a later replot). Their mean error was 11% of the loss, and 34% of its larger changes, of which 94% had the right sign. That met the mark that we had set beforehand. Of He atoms of 8, 15 and 25 eV on W(100), in a narrower cell of 64 atoms with the c(2×2) reconstruction, 0 of 32, 4 of 32, 9 of 32 weren't reflected, which a thin slab and a short run overstate, against 1%, 6%, 20% measured (van Gorkum and Kornelsen, Radiat. Eff. 52, 25 (1980)). That met the mark that we had set beforehand.", "depths": "Depths count down from the host's top, which is the highest atom of its own elements in the slab at rest, outside any loose molecule, and are negative above that. Bonds are judged by distance.", "first_atoms_near_the_line_of_flight_in_r²SCAN": [{"atom": "Ru", "depth_Å": 0.0, "off_the_line_by_Å": 0.1, "bonded_to": "9 Ru", "its_shortest_bond_Å": 2.57, "Bader_charge_e": -0.06}, {"atom": "Ru", "depth_Å": 2.05, "off_the_line_by_Å": 1.48, "bonded_to": "12 Ru", "its_shortest_bond_Å": 2.57, "Bader_charge_e": 0.07}, {"atom": "Ru", "depth_Å": 2.05, "off_the_line_by_Å": 1.54, "bonded_to": "12 Ru", "its_shortest_bond_Å": 2.57, "Bader_charge_e": 0.07}, {"atom": "Ru", "depth_Å": 2.05, "off_the_line_by_Å": 1.65, "bonded_to": "12 Ru", "its_shortest_bond_Å": 2.57, "Bader_charge_e": 0.07}], "outcome_in_r²SCAN": "The Ar is reflected, and keeps 9.45 eV (27.0% of its energy). Nothing else leaves within 662 fs. Once relaxed, atoms of the slab that have moved by over 1 Å: 1 Ru (it began level with the host's top). The furthest move is 3.47 Å. Bonds between its remaining atoms that are broken: 7 Ru–Ru. New ones: 1 Ru–Ru (2.40 Å).", "the_trajectory_in_r²SCAN": {"fs": 662, "steps": 158, "the_projectile's_greatest_depth_Å": -1.28, "its_closest_approaches_Å": {"Ru": 1.4}, "what_came_clear": [{"what": "Ar", "through": "the top", "clear_after_fs": 72, "kinetic_energy_far_away_eV": 9.45, "degrees_from_the_normal": 12, "turned_by_degrees": 168, "cost_of_the_rest_of_its_way_when_taken_out_eV": 0.03}], "greatest_kinetic_energy_of_one_of_the_slab's_atoms_eV": {"Ru": {"in_the_trajectory": 22.12, "from_a_head-on_collision_of_two_free_atoms": 28.42}}, "where_the_energy_is_at_the_end_eV": {"the_motion_of_all_that_left": 9.45, "the_motion_of_all_that_stayed": 3.81, "potential_energy": 8.69, "taken_up_by_friction": 13.36, "lost_by_the_total's_error": -0.3}, "some_steps": {"columns": ["fs", "the projectile's depth, Å", "its kinetic energy, eV", "its nearest atom, Å", "the slab's kinetic energy, eV", "the potential energy, eV"], "rows": [[1.0, -4.12, 35.03, "Ru 4.12", 0.0, -0.03], [6.0, -3.47, 34.99, "Ru 3.47", 0.0, -0.04], [11.0, -2.82, 34.88, "Ru 2.82", 0.0, 0.08], [16.0, -2.17, 33.83, "Ru 2.17", 0.0, 1.12], [21.4, -1.53, 20.36, "Ru 1.55", 0.62, 13.88], [25.1, -1.29, 1.35, "Ru 1.40", 7.99, 25.88], [34.6, -1.66, 8.05, "Ru 2.34", 20.66, 6.55], [44.6, -2.29, 9.23, "Ru 3.30", 12.67, 13.45], [54.3, -2.93, 9.47, "Ru 3.71", 15.74, 10.09], [63.9, -3.57, 9.49, "Ru 4.18", 15.03, 10.79], [104.9, null, null, null, 6.38, 19.32], [649.8, null, null, null, 3.92, 8.7]]}}, "the_hardest_collision": {"about": "The step with the greatest force on the projectile, before anything had left. Its potential energy counts from the slab at rest and the projectile far away, and is a single point in each method on r²SCAN's structures. ", "fs": 25.1, "depth_Å": -1.29, "nearest_atom": "Ru", "distance_Å": 1.4, "r²SCAN_force_eV_per_Å": 99.2, "the_projectile's_kinetic_energy_eV": 1.35, "potential_energy_eV": {"r²SCAN": 25.88, "r²SCAN+rVV10": 25.66, "PBEsol": 25.0, "RPBE": 26.68}, "the_methods'_spread": "1.68 eV, which is 5% of the impact's energy"}, "afterwards": {"about": "The slab was relaxed in r²SCAN to forces of 0.02 eV/Å, which can leave a few tenths of an eV of strain. The lasting energy is that of this slab, and of each atom or group that was taken out, relaxed and at rest, over the untouched slab's and the free projectile's. The other methods' are single points on r²SCAN's structures. One k-point couples the damage to its periodic images, so each method's value includes -0.57 eV, by which a shifted 2×2 mesh changes r²SCAN's on the same structures.", "lasting_energy_eV (negative is downhill)": {"r²SCAN": 2.83, "r²SCAN+rVV10": 2.97, "PBEsol": 3.12, "RPBE": 2.55}, "methods_on_its_sign": "they agree", "starting_places_with_no_like_atom_within_1_Å": "1 Ru", "the_furthest_moves_of_over_1_Å": ["Ru from -0.09 -0.03 0.00 to 2.95 -0.03 1.68"]}, "starting_structure": {"about": "36 atoms at and beneath the first contact, relaxed in r²SCAN. All places are in Cartesian Å, with x and y from the aim, and z from the host's top. The line of flight crosses x = y = 0 at z = 0.00.", "cell": [[9.343, -10.788, 0.0], [14.014, 2.697, 0.0], [0.0, 0.0, 22.4]], "atoms": ["Ru -0.09 -0.03 0.00", "Ru 2.24 1.31 0.00", "Ru 2.24 -1.38 0.00", "Ru -0.09 2.66 0.00", "Ru -0.09 -2.73 0.00", "Ru -2.43 1.31 0.00", "Ru -2.43 -1.38 0.00", "Ru 4.58 -0.03 0.00", "Ru 2.24 4.01 0.00", "Ru 2.24 -4.08 0.00", "Ru -2.43 4.01 0.00", "Ru -2.43 -4.08 0.00", "Ru -4.77 -0.03 0.00", "Ru 4.58 2.66 0.00", "Ru 4.58 -2.73 0.00", "Ru -0.09 5.36 0.00", "Ru -0.09 -5.43 0.00", "Ru 0.68 1.31 -2.05", "Ru 0.68 -1.38 -2.05", "Ru -1.65 -0.03 -2.05", "Ru 3.02 -0.03 -2.05", "Ru -1.65 2.66 -2.05", "Ru -1.65 -2.73 -2.05", "Ru 3.02 2.66 -2.05", "Ru 0.68 4.01 -2.05", "Ru 3.02 -2.73 -2.05", "Ru 0.68 -4.08 -2.05", "Ru -3.99 1.31 -2.05", "Ru -3.99 -1.38 -2.05", "Ru -0.09 -0.03 -4.20", "Ru 2.24 1.31 -4.20", "Ru 2.24 -1.38 -4.20", "Ru -0.09 2.66 -4.20", "Ru -0.09 -2.73 -4.20", "Ru -2.43 1.31 -4.20", "Ru -2.43 -1.38 -4.20"]}, "run_times": ["a relaxation in VASP, with no result: 5,925 s on 32 vCPUs (AMD EPYC).", "r²SCAN relaxation in VASP (140 atoms): 9,055 s on 32 vCPUs (Intel Xeon).", "single points of a free atom or molecule in VASP, in several spin states (r²SCAN) (1 atoms): 32 s on 16 vCPUs (AMD EPYC).", "a leg of a r²SCAN trajectory in VASP, 7 runs (141 atoms): 2,535 to 12,609 s each on 32 vCPUs (AMD EPYC, Intel Xeon).", "r²SCAN relaxation in VASP, after an impact, 2 runs (140 atoms): 4,423 to 5,884 s each on 32 vCPUs (AMD EPYC).", "single points in VASP (r²SCAN, r²SCAN+rVV10, PBEsol, RPBE), 3 runs (140 to 141 atoms): 2,057 to 3,000 s each on 32 vCPUs (AMD EPYC, Intel Xeon).", "single points of a free atom or molecule in VASP, in several spin states (r²SCAN, r²SCAN+rVV10, PBEsol, RPBE) (1 atoms): 54 s on 16 vCPUs (AMD EPYC).", "single point in VASP (r²SCAN), 2 runs (140 atoms): 4,396 to 4,474 s each on 32 vCPUs (AMD EPYC).", "r²SCAN single point in VASP, with Bader's charges by critic2 (140 atoms): 2,023 s on 32 vCPUs (AMD EPYC)."]}